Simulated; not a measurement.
{"formula": "K2PaTe3", "space_group": "C2/m", "property": "altermagnetism and spin splitting", "method": {"name": "r²SCAN+rVV10", "program": "dft", "known_error": "Its classing of a given order agreed with a second analysis for all 137 antiferromagnets in our tests, so it is as sure as the calculated order and structure."}, "notes": ["The values leave out spin–orbit coupling.", "The remaining notes are on the crystal's structure and ground state.", "Few compounds of Pa have been made, so a missing competing phase is likelier than usual.", "A partly filled 5f shell has several states in r²SCAN, and a calculation can end in one that is up to 0.1 eV per atom above the lowest, with another gap and another ranking of the magnetic orders.", "The moments on protactinium are the spins alone, without the orbital moment, which opposes the spin and is usually as large or larger. The real moments on protactinium, and their order, may be quite different, or they may vanish.", "With moments on an open 5f shell, the gap in r²SCAN+rVV10 was typically one to two thirds of HSE06's in our tests, both without spin–orbit coupling, which may narrow them.", "With spin–orbit coupling a gap in r²SCAN+rVV10 is usually too narrow, so it needn't be nearer the real one than the gap without.", "r²SCAN+rVV10 can choose the wrong magnetic order, or give one to a crystal that really has none."], "caution": "The crystal's structure or ground state is in some doubt; see the notes after the results.", "structure": {"cell": {"a": 8.078, "b": 13.987, "c": 8.471, "beta": 108.64}, "sites": [["K", "2a", 0, 0, 0], ["K", "2d", 0, 0.5, 0.5], ["K", "4g", 0, 0.3452, 0], ["Pa", "4h", 0, 0.1682, 0.5], ["Te", "4i", 0.2088, 0, 0.7144], ["Te", "8j", 0.2435, 0.1823, 0.2806]], "relaxed_in": "r²SCAN+rVV10", "starting_structure": "a calculated one from the Alexandria database"}, "values": {"is_altermagnet": false, "largest_spin_moment_within_a_sphere_μB": 1.07}, "ground_state": {"method": "r²SCAN+rVV10", "program": "dft", "energy_above_hull_meV_per_atom": 0, "magnetic_order": "antiferromagnetic"}, "notes_on_the_results": {"notes": ["In the calculated order, spins are opposed in all of the Pa–Pa pairs at 4.64 Å and in all at 4.70 Å. The real crystal's pattern can be another.", "It isn't an altermagnet, since a translation takes one spin's atoms to the other's, which makes the two spins' bands the same at every k-point. None of the orders that were searched is one.", "The remaining notes are on the crystal's structure and ground state.", "The ground state's band edges weren't searched for again with spin–orbit coupling, so its gap with that may be too wide."]}}